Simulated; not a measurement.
{"formula": "Ba2NF", "space_group": "R-3m", "property": "refractive index and optical absorption", "method": {"name": "r²SCAN by independent particles, moved to HSE06's gap, without excitons, local fields, phonons or spin–orbit coupling", "program": "dft", "known_error": "In our tests on 54 crystals with direct gaps over 1.2 eV, it missed the refractive index measured below the gap by 3% on average, while Abbe numbers were about a quarter too high, and absorption near the edge was often only half the measured."}, "notes": ["The onsets share the error of HSE06's gap. In our tests on 150 semiconductors to which it gave 1 to 4 eV, HSE06 missed the measured gap by 0.3 eV on average, and was up to about 1 eV too narrow in ionic ones.", "Coordinates of k are in the reciprocal axes of the conventional cell.", "The remaining notes are on the crystal's structure and ground state.", "The gap in r²SCAN is typically 20 to 30% too narrow, by our tests."], "caution": "Some of these results are doubtful; see the notes after them.", "structure": {"cell": {"a": 3.995, "c": 19.915}, "sites": [["Ba", "6c", 0, 0, 0.2578], ["N", "3a", 0, 0, 0], ["F", "3b", 0, 0, 0.5]], "relaxed_in": "r²SCAN", "starting_structure": "a calculated one from the Materials Project"}, "values": {"refractive_index_at_long_wavelengths": 2.18, "electronic_permittivity": 4.74, "refractive_index_at_589_nm": 2.43, "refractive_index_at_589_nm_by_polarisation": {"across c": 2.47, "along c": 2.37}, "birefringence_at_long_wavelengths": 0.008, "birefringence_at_589_nm": 0.098, "abbe_number": null, "onset_of_direct_absorption_at_1_per_μm_eV": 2.1, "onset_above_band_gap_eV": 0.2, "onset_of_direct_absorption_at_10_per_μm_eV": 2.98, "direct_absorption_at_589_nm_per_μm": 1.0, "efficiency_of_an_ideal_solar_cell_0.5_μm_thick_by_direct_absorption_percent": 20.1}, "ground_state": {"method": "r²SCAN", "program": "dft", "energy_above_hull_meV_per_atom": 0, "magnetic_order": "none"}, "notes_on_the_results": {"notes": ["Every transition is moved up by 0.71 eV, which makes the least direct gap 1.91 eV, as in HSE06. That is also its band gap.", "The transition across r²SCAN's least direct gap, at the zone-boundary point k = (0, 0.5, 1), is weak: its Kane energy 2|p|²/m is 0.05 eV, as a mean over polarisations (0.04 across c and 0.07 along c). No transition at that point up to 3.0 eV higher has a mean Kane energy of 1 eV.", "The polarisations' onsets lie close together: their spread, from where one reaches 1 per μm to where all do, is 0.03 eV.", "Up to 9 eV, the mean ε₂, smoothed, has peaks of 4.7 at 5.6 eV and 6.0 at 7.8 eV.", "Light of 589 nm lies above the direct gap, so the index there is the real part of a complex one, which we haven't tested and which can change fast with the wavelength. The mean index rises by 0.1014 from 656 to 486 nm, for an Abbe number of 14.2, which doesn't count, since the crystal absorbs at or near those wavelengths.", "Sunlight (AM1.5G) offers 16.7 mA/cm² above the band gap of 1.91 eV, of which a film 500 nm thick on a mirror, with no reflection at its front, absorbs 13.6. With only the radiative loss of a perfect absorber with that gap, a film's efficiency would be 20.1%.", "The remaining notes are on the crystal's structure and ground state.", "Learned potentials relaxed some other structures of this formula and put them higher, and DFT didn't calculate them, so one may still be lower."]}, "run_times": {"this_property": ["HSE06 single point with band energies (4 atoms, 196 k-points, bands at 1 k-point): 12 s on 16 vCPUs (AMD EPYC).", "r²SCAN single point with independent-particle optics, 2 runs (4 atoms, 196 k-points): 12 s (1 k-point for the optics, 17 empty bands) and 3.9 min (28 empty bands) on 4 vCPUs (Intel Xeon).", "Together these used 20 vCPU-minutes."]}}